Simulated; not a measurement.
{"formula": "HfZrBiAs", "space_group": "P-6m2", "property": "orbital make-up of the electronic states", "method": {"name": "r²SCAN, with Löwdin's projections of the states", "program": "our DFT code", "known_error": "In our tests on 61 crystals, our DFT code and VASP agreed within 0.05 eV on a centre and 1 point on a share nine times in ten, but another choice of orbitals often changes a share by 10 to 60% of itself, and typically moves a centre by 0.1 eV, or by 0.3 for an early metal's d and 0.7 for a metal's p."}, "notes": ["Our DFT code projects the states on free atoms' orbitals, made orthogonal by Löwdin's method, and our own script averages over energy, so counts and shares are approximate.", "A shell's centre is the mean energy of the middle 80% of its filled states, over all its element's atoms, and its marks are the means around their 10% and 90% points. Its count includes its share of the bonds, so a formally empty shell has one too.", "Energies are from the Fermi level, and states are counted down to −17 eV. A shell may have gaps between its marks, so its centre is a mean and needn't be a level. Weight in a distant band can pull a mark far out, and the centre too.", "Densities of states are of both spins, and are converged to about 5%, except beside narrow peaks and in dips. Those at the Fermi level are averaged over about 0.1 eV, so beside a steep edge they take in its tail.", "The rest of the states lies in shells that aren't named, such as most elements' outer s, or in no orbital, as between the atoms. Most metals' empty p shells aren't projected on, so their neighbours' counts and shares take in part of that weight.", "These states are calculated without spin–orbit coupling, which would split Bi 6p and Hf 5d."], "values": {"filled_shells": {"Hf 5d": {"electrons_per_atom": 3.1, "centre_eV": -2.86, "lower_mark_eV": null, "upper_mark_eV": -0.5}, "Zr 4d": {"electrons_per_atom": 3.2, "centre_eV": -2.53, "lower_mark_eV": -7.2, "upper_mark_eV": -0.5}, "Bi 6s": {"electrons_per_atom": 1.6, "centre_eV": -11.33, "lower_mark_eV": -12.1, "upper_mark_eV": -9.7}, "Bi 6p": {"electrons_per_atom": 3.6, "centre_eV": -2.93, "lower_mark_eV": -5.0, "upper_mark_eV": -1.2}, "As 4s": {"electrons_per_atom": 1.5, "centre_eV": -12.12, "lower_mark_eV": -12.8, "upper_mark_eV": -10.7}, "As 4p": {"electrons_per_atom": 3.7, "centre_eV": -4.25, "lower_mark_eV": -5.7, "upper_mark_eV": -2.8}}, "states_at_the_fermi_level_per_eV_per_atom": 0.26, "mean_states_per_eV_per_atom_in_ranges_from_the_fermi_level": {"−1.5 to 0 eV": 0.46, "−0.3 to 0 eV": 0.29, "0 to 0.3 eV": 0.23, "0 to 1.5 eV": 0.47}, "shares_at_the_fermi_level_percent": {"Zr 4d": 49, "Hf 5d": 40, "Bi 6p": 4, "As 4p": 2, "Bi 6s": 1, "the rest": 4}, "states_at_the_fermi_level_per_eV_per_atom_of_its_element": {"Hf 5d": 0.41, "Zr 4d": 0.51, "Bi 6s": 0.005, "Bi 6p": 0.038, "As 4s": 0.001, "As 4p": 0.021}}, "structure": {"cell": {"a": 3.953, "c": 13.462}, "sites": [["Hf", "2g", 0, 0, 0.3547], ["Zr", "2h", "1/3", "2/3", 0.1481], ["Bi", "1a", 0, 0, 0], ["Bi", "1d", "1/3", "2/3", 0.5], ["As", "2i", "2/3", "1/3", 0.2538]], "relaxed_in": "r²SCAN", "starting_structure": "a calculated one from the Open Quantum Materials Database"}, "ground_state": {"method": "r²SCAN", "program": "our DFT code", "energy_above_hull_meV_per_atom": 0, "magnetic_order": "none"}, "notes_on_the_results": {"notes": ["Part of Hf 5d lies far down, among the s bands, which pull its lower mark down to −8.3 eV, so that isn't given as a value.", "Within 1.5 eV of the Fermi level the density of states, per eV and atom and averaged over about 0.1 eV, is highest (0.98) at the upper end of that range. Within 1.5 eV of the Fermi level it is lowest (0.23) at +0.15 eV."]}, "run_times": {"this_property": ["Our DFT code, r²SCAN single point with density of states (8 atoms, 300 k-points, 1,805-point k-mesh for the density of states): 77 s on 4 vCPUs (AMD EPYC)."]}}